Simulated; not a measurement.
{"formula": "SrVO2(PO4)", "space_group": "P2_1/c", "property": "refractive index and optical absorption", "method": {"name": "r²SCAN by independent particles, moved to HSE06's gap, without excitons, local fields, phonons or spin–orbit coupling", "program": "dft", "known_error": "In our tests on 54 crystals with direct gaps over 1.2 eV, it missed the refractive index measured below the gap by 3% on average, while Abbe numbers were about a quarter too high, and absorption near the edge was often only half the measured."}, "notes": ["The onsets share the error of HSE06's gap. In our tests on 35 oxides of early transition metals to which it gave over 4 eV, HSE06's gap was always wider than the measured one, mostly an edge of absorption, by 1.0 eV on average.", "The remaining notes are on the crystal's structure and ground state.", "In our tests on thirteen oxides of pentavalent V, the gap in r²SCAN was from 13% narrower than the measured one to 30% wider, and more often wider."], "values": {"refractive_index_at_long_wavelengths": 1.91, "electronic_permittivity": 3.64, "refractive_index_at_589_nm": 1.96, "refractive_index_at_589_nm_by_polarisation": {"at 39° from c": 1.88, "at 40° from a": 1.97, "along b": 2.02}, "birefringence_at_long_wavelengths": 0.125, "birefringence_at_589_nm": 0.141, "abbe_number": 24, "onset_of_direct_absorption_at_1_per_μm_eV": 4.21, "onset_above_band_gap_eV": 0.13, "onset_of_direct_absorption_at_10_per_μm_eV": 4.44, "direct_absorption_at_589_nm_per_μm": 0, "efficiency_of_an_ideal_solar_cell_0.5_μm_thick_by_direct_absorption_percent": 0.0}, "structure": {"cell": {"a": 5.49, "b": 9.8, "c": 8.494, "beta": 91.06}, "sites": [["Sr", "4e", 0.1467, 0.1875, 0.4249], ["V", "4e", 0.3379, 0.59, 0.4117], ["P", "4e", 0.3363, 0.608, 0.7852], ["O", "4e", 0.0817, 0.635, 0.3295], ["O", "4e", 0.1184, 0.578, 0.885], ["O", "4e", 0.2571, 0.6618, 0.6183], ["O", "4e", 0.3105, 0.0734, 0.9673], ["O", "4e", 0.4741, 0.031, 0.2702], ["O", "4e", 0.4924, 0.2169, 0.6411]], "relaxed_in": "r²SCAN", "starting_structure": "a measured one from the Crystallography Open Database"}, "ground_state": {"method": "r²SCAN", "program": "dft", "energy_above_hull_meV_per_atom": 0, "magnetic_order": "none"}, "notes_on_the_results": {"notes": ["Every transition is moved up by 1.31 eV, which makes the least direct gap 4.18 eV, as in HSE06. The band gap in HSE06 is 4.08 eV, and without phonons nothing is absorbed between the two.", "The transition across r²SCAN's least direct gap, at Γ, is weak: its Kane energy 2|p|²/m is 0.05 eV, as a mean over polarisations. No transition at that point up to 3.0 eV higher has a mean Kane energy of 1 eV.", "Some polarisation reaches 1 per μm at 4.18 eV, and at 4.42 eV all of them do, a spread of 0.24 eV. The first polarisation lies at 11° from c and the last at 11° from a, 89° apart.", "Up to 11 eV, the mean ε₂, smoothed, has peaks of 3.9 at 5.4 eV, 3.1 at 7.9 eV, 2.7 at 9.3 eV and 2.6 at 10.4 eV."]}, "run_times": {"this_property": ["HSE06 single point (36 atoms, 24 k-points): 3.1 min on 16 vCPUs (AMD EPYC).", "r²SCAN single point with independent-particle optics, 2 runs (36 atoms, 45 k-points): 21 s (1 k-point for the optics, 95 empty bands) and 4.5 min (141 empty bands) on 16 vCPUs (AMD EPYC).", "Together these used 2.1 vCPU-hours."]}}